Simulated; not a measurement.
{"formula": "Sr3Te2S", "space_group": "I4/mmm", "property": "point defect", "of": {"defect": "Li on Sr's site", "site": ["Sr", "2a", 0, 0, 0]}, "method": {"name": "r²SCAN+rVV10 supercell at one k-point, searched from several starting structures in PBEsol, corrected for its size, and set against HSE06's band edges", "program": "VASP 6.6.1, with our DFT code for the band edges and the permittivity, and pydefect 0.10.1 for the correction", "known_error": "Twenty-four acceptors' levels were 0.26 eV from measured ones on average, and mostly too deep, and localised holes were up to 0.8 eV too deep; formation energies were 0.5 eV off for Schottky and Frenkel pairs, nearly all in halides, and a like calculation of neutral oxygen vacancies was 0.8 eV off."}, "notes": ["Charges from +1 to −1 were calculated, in a supercell of 54 atoms whose images lie 13.7 Å apart. There, at one mean-value k-point, away from Γ, VASP relaxed eleven defect structures with PBEsol, and then, with r²SCAN+rVV10, the best at each charge that the defect held. A relaxation stops, often at its first step in the second functional, once it is predicted to gain under 4 meV more in the first or 8 meV in the second, and that gain is counted. One that runs out of steps may have up to 50 meV left. The size correction (after Kumagai and Oba) uses a static permittivity of 10.3 to 15.3 by axis. Of two sites it is on the one that is lowest at a charge of −1, by 0.08 eV in PBEsol. Its other charges were started only there, and on another site its levels may differ.", "The remaining notes are on the crystal's structure and ground state.", "The gap in r²SCAN+rVV10 is typically 20 to 30% too narrow, by our tests.", "With spin–orbit coupling a gap in r²SCAN+rVV10 is usually too narrow, so it needn't be nearer the real one than the gap without."], "caution": "Some of these results are doubtful; see the notes after them.", "values": {"host_band_gap_eV": 2.5, "stable_charges": [0, -1], "further_charges_may_be_stable": true, "transition_levels": [{"charges": "0/-1", "above_valence_band_eV": 0.22, "below_conduction_band_eV": 2.28, "kind": "hole localised at the defect"}], "formation_energy_with_fermi_level_at_valence_band_top_eV": {"+1": 1.96, "0": 1.25, "-1": 1.47}, "formation_energy_with_fermi_level_in_mid_gap_eV": 0.22, "growth_for_these_energies": {"favours_the_defect": "most", "chemical_potentials_from_elements_at_0_K_eV": {"Li": -1.82, "Sr": -4.08}, "in_equilibrium_with": ["the phases into which the crystal would decompose, in its place", "elemental Te", "solid SrS from the Materials Project", "solid SrTe from the Materials Project", "solid Li₂S from the Materials Project"]}, "unpaired_electrons": {"0": 1, "-1": 0}, "capture_of_a_carrier": {"charge_before": 0, "captures": "electron", "zero_phonon_line_eV": 2.28, "relaxation_energy_eV": 0.46, "mean_phonon_energy_meV": 21, "huang_rhys_factor": 21.8, "classical_barrier_to_nonradiative_capture_eV": 1.81, "emission_peak_if_radiative_eV": 1.82, "emission_width_at_300_K_eV": 0.37}}, "structure": {"cell": {"a": 4.589, "c": 19.305}, "sites": [["Sr", "2a", 0, 0, 0], ["Sr", "4e", 0, 0, 0.3433], ["Te", "4e", 0, 0, 0.168], ["S", "2b", 0, 0, 0.5]], "relaxed_in": "r²SCAN+rVV10", "starting_structure": "a calculated one from the Alexandria database"}, "ground_state": {"method": "r²SCAN+rVV10", "program": "our DFT code", "energy_above_hull_meV_per_atom": 64, "magnetic_order": "none"}, "notes_on_the_results": {"notes": ["Aligned by the mean electrostatic potential, HSE06's valence-band top lies 0.28 eV below r²SCAN+rVV10's, and its conduction-band bottom 0.15 eV above r²SCAN+rVV10's, whose gap is 2.07 eV with the supercell's settings. These values leave out spin–orbit coupling, which narrows the ground state's gap by 0.26 eV. Unless it is said below, a deep level stays put while those edges move, so its depth changes by that edge's shift.", "At the level (0/−1) the hole is localised on a single Te (one with 1 Li and 5 Sr neighbours). Its energy is taken from the orbital that it empties, in the distorted cell with that orbital filled, since r²SCAN would spread it out, and moves with the valence-band top from r²SCAN to HSE06. It isn't known whether the defect can turn positive, since no starting structure put a second hole into the first one's distortion.", "At a charge of −1, it has 2 S at 2.66 Å and 2 Te at 3.16 Å, where Sr had 2 Te at 3.24 Å and 4 S at 3.24 Å (of which 2 S are now 4.46 Å away), and lies 1.1 Å off the site. At a charge of 0 the defect has the localised hole. 61% of its orbital is on one Te. The Te's bond to Li, of 3.15 Å, lengthens by 0.38 Å, and its 5 bonds to Sr, of 3.22 to 3.56 Å, lengthen by between 0.06 and 0.20 Å.", "At a charge of +1 it or the atoms near it can rearrange, but the best such structure that was found misses being stable by 0.71 eV where it comes nearest: it has 3 S at 2.55 to 3.40 Å and 2 Te at 3.05 to 3.08 Å, where Sr had 2 Te at 3.24 Å and 4 S at 3.24 Å (of which 1 S is now 3.55 Å away), and 2 S atoms have moved 1.2 Å off their sites, and two S have formed a bond of 2.13 Å.", "These energies put the crystal 64 meV per atom above its competing phases of other formulas, so it is taken as level with them, which narrows the chemical potentials' range or fixes them.", "At a charge of 0 the defect can capture an electron from the conduction-band bottom, which frees 2.28 eV. The atoms then move, by 3.1 amu^½ Å in mass-weighted distance, and give 0.46 eV to phonons, so the emission peaks at 1.82 eV. Of that relaxation, 0.20 eV is the correction for the cell's size, mostly for the ions' polarisation beyond it. The motion and its forces are only those within the cell. By the forces that set off that motion, the phonons' mean energy is 21 meV, and so the Huang–Rhys factor is 22. That makes the band 0.23 eV wide at half its height in the cold, and 0.37 eV at 300 K. The two states' parabolas cross 1.8 eV up, which is the classical barrier to capture without light. Any error in HSE06's gap passes into these energies. Stiff modes rule the phonons' mean energy, so the Huang–Rhys factor is a lower bound. In our tests in GaN, this method's emission peaks were 0.15 to 0.9 eV too low.", "With the Fermi level less than 1.03 eV below the conduction-band bottom its energy is below zero, so it would form until it had pushed the Fermi level back. No growth is in equilibrium with so unstable a crystal. Its own atoms' chemical potentials are on average 0.06 eV higher than those that are used, and one element's may be many times that, which would shift the formation energies, but not the levels.", "Only the nearest neighbours are listed, so longer bonds may be left out. HSE06 often makes so wide a gap too narrow, by a few tenths of an eV or, in the widest, by over 2 eV, so levels may lie further from one edge or both than is given, and one just inside the true gap may be missed. The edges' error also passes into the formation energies of charged states, and of those with a shallow or localised carrier."]}, "run_times": {"this_property": ["Our DFT code, r²SCAN single point, 2 runs (6 atoms): 5 s (75 k-points) and 7 s (243 k-points) on 4 vCPUs (AMD EPYC).", "Our DFT code, r²SCAN single point with band energies, 4 runs (6 atoms): from 5 s (75 k-points, bands at 6 k-points) to 10 s (75 k-points, bands at 50 k-points) on 4 vCPUs, summing to 30 s.", "Our DFT code, HSE06 single point with band energies (6 atoms, 75 k-points, bands at 3 k-points): 66 s on 16 vCPUs (Intel Xeon).", "Our DFT code, r²SCAN DFPT Γ-point phonons, permittivity and Born charges with their ground state (6 atoms, 72 k-points, further k-points of its own for the field's response): 26 s on 16 vCPUs (Intel Xeon).", "pydefect, finite-size charge corrections, 19 runs: 2 to 4 s each on 4 vCPUs (AMD EPYC), summing to 47 s.", "Its runs, timed or not, include those on the perfect crystal, and any on an element, but not those behind its hull of competing phases."]}}